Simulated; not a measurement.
{"formula": "AgReF6", "space_group": "R-3", "property": "magnetic ground state among collinear orders", "method": {"name": "r²SCAN", "program": "dft", "known_error": "On insulators without a U in our tests, it told rightly whether a magnet has a net moment or is an antiferromagnet in 124 of 135, missed measured ordered moments by 0.4 μB on average, and gave an order to 9 of 22 that really have none. Its competing phases and elements may have used any of our builds. Put on one zero, their energies agreed within 0.13 meV per atom in nine of ten, but about one magnetic run in fifty ended in another state."}, "notes": ["The moments are spins alone, and a site's is that within a sphere whose radius is about 0.4 of its atom's shortest bond. That holds only a third to three quarters of a 4d or 5d ion's spin.", "The values with spin–orbit coupling rest on a further run, with no atom moved and the spins started along c. All the others leave it out.", "The magnetic orders were compared without spin–orbit coupling, which is strong on Re, and can change which is lowest."], "caution": "Some of these results are doubtful; see the notes after them.", "values": {"magnetic_order": "ferromagnetic", "kind_of_order_is_decided_in_this_method": false, "net_moment_μB_per_formula_unit": 2.0, "magnetisation_T": 0.19, "site_moments_μB": {"Re": 0.91, "F": [0.09, 0.04]}, "with_spin_orbit": {"sizes_of_spin_moments_μB": {"Re": 0.89}, "net_spin_moment_μB_per_formula_unit": 1.93}, "without_it_on_the_same_k_points": {"sizes_of_spin_moments_μB": {"Re": 0.91}, "net_spin_moment_μB_per_formula_unit": 2.0}, "list_of_orders_from_another_structure_or_filling": [{"order": "parallel spins", "energy_meV_per_magnetic_atom": 0}, {"order": "spins opposed in none of the Re–Re pairs at 5.13 Å, all at 5.19 Å and none at 6.00 Å", "energy_meV_per_magnetic_atom": 0.5}, {"order": "spins opposed in all of the Re–Re pairs at 5.13 Å, all at 5.19 Å and none at 6.00 Å", "energy_meV_per_magnetic_atom": 1.3}, {"order": "spins opposed in all of the Re–Re pairs at 5.13 Å, none at 5.19 Å and all at 6.00 Å", "energy_meV_per_magnetic_atom": 1.3}]}, "structure": {"cell": {"a": 5.222, "c": 15.674}, "sites": [["Ag", "3a", 0, 0, 0], ["Re", "3b", 0, 0, 0.5], ["F", "18f", 0.0172, 0.3023, 0.4289]], "relaxed_in": "r²SCAN", "starting_structure": "a calculated one, made by putting other elements into a structure from the Materials Project or the Crystallography Open Database and relaxing it with the learned potential PET-OMat"}, "ground_state": {"method": "r²SCAN", "program": "dft", "energy_above_hull_meV_per_atom": 0}, "notes_on_the_results": {"notes": ["By their coarse meshes of k-points, the list's energies can be several meV off.", "The runs in the list of orders had another structure, spin state or filling of the orbitals than the ground state, so their energies don't measure the coupling of its spins.", "The magnetic order is undecided, since the lowest states are too close to rank with confidence. One of them has opposed spins and no net moment, and the values are for another.", "This is the lowest state found from 21 collinear starts. The list's distances and energies, per Re, are from rougher runs with fewer k-points, on one structure close to the final one. With the two compared states relaxed and with the full k-points, the best other state lies 0.5 meV per Re higher. In the rougher runs, an opposed order at +0.5 meV per Re has a gap in r²SCAN that is 0.23 eV wider than parallel spins'. The list leaves out further states, from +2.1 up.", "Parallel spins gain 70 meV per Re on leaving the crystal's symmetry, under which the electrons share a degenerate level's orbitals equally. That comes from filling some of those orbitals rather than others, together with the distortion, and mostly from the filling if the atoms hardly move.", "A distortion to a lower symmetry strains the crystal by up to 2.5% and shifts atoms by up to 0.06 Å, which is averaged out in the structure that is given. Before that averaging, Re has 6 F (4 at 1.88 and 2 at 1.93 Å).", "Without a U, the gap in r²SCAN of a compound with moments on an open d shell can be several times too narrow."]}}